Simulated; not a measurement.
{"step": "a step that breaks In22–O65, In37–O100, In39–O72, Zn48–O67, O82–Al176, O93–H271, Al148–O214 and Al187–O249 and forms In21–O72, In37–O218, In39–O117, O82–Al149, O97–Al187 and O214–H271, which the search gave in place of O–H → H on another O, sought towards the channel's middle, in a cell of charge +1", "site": "one of the stack's own O atoms", "place": "1.4 Å into the amorphous Al₂O₃ from interface 2, amorphous InGaZnO₄ over amorphous Al₂O₃", "stack": "amorphous Al₂O₃ on amorphous InGaZnO₄", "model": "The clean cell has 270 atoms and is 11.0 × 11.0 Å in the plane. It repeats 14 Å of amorphous InGaZnO₄ and 11 Å of amorphous Al₂O₃, with no vacuum. The periodic stack has 14 Å of amorphous InGaZnO₄ and 11 Å of amorphous Al₂O₃, with two abrupt interfaces and no hydrogen. Both glasses were melted and quenched together, with walls to keep their cations from mixing, on the learned potential NEP89, and then annealed on the learned potential PET-MAD, while a restraint kept the layers from polarising along the normal. This one was chosen from 8 that r²SCAN relaxed, by their energies, gaps, built-in fields and odd coordinations. r²SCAN aged it by keeping whichever of 630 local disturbances lowered it, and relaxed its atoms and its period at a fixed area. The disorder of so small a cell leaves a built-in field of about 0.4 V/nm in the amorphous InGaZnO₄, in r²SCAN. It is one model of many possible local structures.", "method": "Plane-wave PAW DFT in our DFT code, with waves that fade out about a cutoff of 510 eV and end at 561, the one k-point (¼, ¼, ¼) and 0.01 eV of Gaussian smearing. A model of springs sketched routes for this step, with its possible partners and the sides from which they meet. PET-MAD and another learned potential followed those, and proposed 3 routes. The meta-GGA r²SCAN took a single point at each one's top, and relaxed the ends of each, with all atoms free in a fixed lattice. It ran a climbing-image nudged elastic band of five inner images on 1 of them. The screened hybrid HSE06 then relaxed that route's ends and band again. The values in the double range-separated hybrid HISS are single points on HSE06's structures. A charge's periodic images are removed by this study's own solution of Komsa and Pasquarello's model for layered dielectrics. A band edge is the bulk's in the same functional, lined up by the potential in its layer. Every functional's start, top and end were solved with a search for lower electronic states. This is one step at one site of one model, and another mechanism can be lower. The energies have no vibrations, tunnelling or temperature.", "known_errors": "Against 10 measured activation energies of H₂'s reaction with dangling bonds and of the H's loss, with zero-point terms, HSE06 was 0.35 eV off on average (16% of their size). That missed our marks, but beat predicting no change between like cases. The others' mean misses were: HISS 0.36 eV (17%), r²SCAN 0.39 eV (18%). At the Si and Ge of a channel, its barriers counted from H₂ in the gas were on average 0.33 eV too low (21%), and its energies to free an H atom 0.48 eV too high (18%). Some of the measured barriers count from H₂ dissolved in the oxide, which could move that first error by 0.1 eV (6%) either way. Those are all in Si, SiGe, SiC or SiO₂, and no other material's, passivant's or step's energy was checked. In 162 cases drawn at random, a wider search from another seed found a top over 0.1 eV lower in r²SCAN for 11, by up to 1.05 eV (65% of its barrier). In 124 cases, VASP's r²SCAN barrier on the same structures differed by 0.01 eV on average (0.9%).", "notes": ["The path was begun for the named step, so a more direct one between these ends can be much lower.", "In HSE06 and r²SCAN the step between the relaxed ends differs from its name, as O93–H271 also breaks and O194–H271 is parted at both ends.", "In HSE06 and r²SCAN an atom over 5 Å away moves by over 0.4 Å between the ends, so the energies may include a change in the stack itself.", "In r²SCAN the program warned that an end may lie above its minimum, which would make the barrier from it too low.", "In r²SCAN another route's end, with the products placed otherwise, lies 0.49 eV under this one's, so the barrier from there is that much higher.", "The two paths differ in whether In39–O72, O82–Al176, In21–O72 and O82–Al149 change, so some of the functionals' spread may come from that."], "conventions": "The reaction energy is the end's less the start's. Each is this route's own local minimum, with the reactants or the products side by side, and their lowest form can lie well under it. Atoms keep their numbers in the clean stack, but for added ones and the site's own H, which follow those, and z runs across the layers. Each near atom is given in one periodic image, so a bond may cross the cell's edge. An IAO charge is an atom's charge in our DFT code's intrinsic atomic orbitals. This thin cell's gap is wider than the bulk's, so it can hold a carrier on atoms that it would leave in a thick layer.", "bonds_in_HSE06": {"broken": ["In22–O65", "In37–O100", "In39–O72", "Zn48–O67", "O82–Al176", "O93–H271", "Al148–O214", "Al187–O249"], "formed": ["In21–O72", "In37–O218", "In39–O117", "O82–Al149", "O97–Al187", "O214–H271"]}, "barrier_eV": {"HSE06": 1.93, "HISS": 2.13, "r²SCAN": 1.9}, "reverse_barrier_eV": {"HSE06": 1.07, "HISS": 1.19, "r²SCAN": 1.06}, "reaction_energy_eV": {"HSE06": 0.85, "HISS": 0.94, "r²SCAN": 0.84}, "agreement_of_the_functionals": {"spread_of_the_barrier": "0.23 eV, or 12% of HSE06's barrier", "all_give_the_reaction_energy_one_sign": true}, "paths": {"HSE06": {"distance_along_it_angstrom": [0.0, 1.16, 2.39, 3.39, 4.54, 5.43, 6.34], "uncorrected_energy_eV": [0.0, 0.03, 0.17, 1.24, 1.94, 1.29, 0.84], "lengths_angstrom": {"In21–O72": [2.69, 2.4, 2.36, 2.37, 2.37, 2.36, 2.36], "In22–O65": [2.44, 2.67, 3.11, 3.12, 3.17, 3.18, 3.15], "In37–O100": [2.24, 2.42, 2.99, 2.93, 2.9, 2.92, 3.05], "In37–O218": [3.35, 3.02, 2.41, 2.44, 2.45, 2.43, 2.4], "In39–O72": [2.39, 3.07, 3.25, 3.24, 3.23, 3.24, 3.25], "In39–O117": [3.21, 2.43, 2.23, 2.25, 2.25, 2.24, 2.22], "Zn48–O67": [2.22, 2.23, 2.5, 2.62, 2.55, 2.56, 2.58], "O82–Al149": [2.59, 2.09, 2.05, 2.07, 2.06, 2.05, 2.04], "O82–Al176": [2.14, 2.61, 2.65, 2.64, 2.66, 2.66, 2.67], "O93–H271": [0.97, 0.97, 0.98, 1.82, 2.53, 1.98, 1.52], "O97–Al187": [2.5, 2.5, 2.02, 1.97, 1.96, 1.96, 1.99], "Al148–O214": [1.97, 1.96, 1.95, 1.93, 2.67, 2.67, 2.69], "Al187–O249": [1.95, 1.95, 2.34, 2.44, 2.45, 2.45, 2.43], "O194–H271": [2.19, 2.21, 1.84, 1.0, 1.23, 1.99, 2.54], "O214–H271": [2.43, 2.43, 2.46, 2.37, 1.21, 0.98, 1.03]}}, "r²SCAN": {"distance_along_it_angstrom": [0.0, 0.93, 2.09, 3.11, 4.14, 5.04, 5.93], "uncorrected_energy_eV": [0.0, -0.03, 0.31, 1.25, 1.92, 1.25, 0.84], "lengths_angstrom": {"In22–O65": [2.43, 2.59, 2.99, 3.04, 3.09, 3.09, 3.07], "In37–O100": [2.26, 2.43, 2.81, 2.76, 2.73, 2.76, 2.95], "In37–O218": [3.23, 2.89, 2.47, 2.48, 2.49, 2.47, 2.4], "In39–O117": [3.0, 2.33, 2.24, 2.26, 2.26, 2.25, 2.23], "Zn48–O67": [2.2, 2.21, 2.5, 2.52, 2.46, 2.48, 2.53], "O93–H271": [0.97, 0.97, 1.01, 1.96, 2.52, 1.96, 1.52], "O97–Al187": [2.51, 2.51, 2.01, 1.97, 1.96, 1.96, 1.99], "Al148–O214": [1.97, 1.97, 1.94, 1.95, 2.67, 2.68, 2.69], "Al187–O249": [1.95, 1.96, 2.38, 2.46, 2.46, 2.46, 2.44], "O194–H271": [2.21, 2.22, 1.67, 1.0, 1.24, 2.03, 2.53], "O214–H271": [2.45, 2.45, 2.48, 2.31, 1.22, 0.99, 1.05]}}}, "hydrogen's_vibrations_in_r²SCAN": {"moving_atoms_with_all_others_held": ["H271"], "harmonic_modes_per_cm": {"start": [755, 923, 3540], "top": ["784i", 1312, 1580], "end": [1165, 1370, 2131]}, "zero_point_energy_to_add_eV": {"barrier": {"H": -0.144, "D": -0.102}, "reverse_barrier": {"H": -0.11, "D": -0.078}, "reaction_energy": {"H": -0.034, "D": -0.024}}}, "rates": {"about": "Estimates as (kT/h) exp(−barrier/kT), with any zero-point term above, and with no entropy or tunnelling. They are for atoms that already lie as at that end, so the supply of a reactant isn't in them. A barrier under 0.15 eV has none, nor has a path with no top between its ends, or an end that is held or that lies over a dip. The isotope ratio is from the harmonic partition functions of the modes above. An error of 0.1 eV is a factor of 18 at 125 °C, and of 6 at 400 °C.", "forward at 125 °C": {"log10_per_second": {"HSE06": -9.7, "HISS": -12.2, "r²SCAN": -9.3}, "spread_in_decades": 2.9, "rate_over_that_with_D_for_every_moving_H": 3.8}, "forward at 400 °C": {"log10_per_second": {"HSE06": -0.2, "HISS": -1.7, "r²SCAN": 0.0}, "spread_in_decades": 1.7, "rate_over_that_with_D_for_every_moving_H": 2.4}, "reverse at 125 °C": {"log10_per_second": {"HSE06": 0.8, "HISS": -0.8, "r²SCAN": 0.9}, "spread_in_decades": 1.7, "rate_over_that_with_D_for_every_moving_H": 2.6}, "reverse at 400 °C": {"log10_per_second": {"HSE06": 6.0, "HISS": 5.1, "r²SCAN": 6.0}, "spread_in_decades": 0.9, "rate_over_that_with_D_for_every_moving_H": 1.9}}, "electrons_in_HSE06": {"gap of amorphous InGaZnO₄, eV": 2.62, "start": {"iao_charges": {"H271": 0.38, "O194": -0.91, "O214": -0.86}}, "top": {"iao_charges": {"H271": 0.38, "O194": -0.85, "O214": -0.82}}, "end": {"iao_charges": {"H271": 0.37, "O194": -0.92, "O214": -0.79}}}, "ends_in_HSE06": {"start": [{"atom": "H271", "bonds_angstrom": {"O93": 0.967}}, {"atom": "O194", "bonds_angstrom": {"Al181": 1.79, "Al177": 1.799, "Al160": 1.807}, "bond_angles_degrees": [104.8, 126.1, 127.5]}, {"atom": "O214", "bonds_angstrom": {"Al177": 1.787, "Al148": 1.966, "In28": 2.192, "In26": 2.312}, "bond_angles_degrees": [91.4, 96.7, 100.8, 113.2, 113.9, 134.7]}], "end": [{"atom": "H271", "bonds_angstrom": {"O214": 1.034}}, {"atom": "O194", "bonds_angstrom": {"Al177": 1.769, "Al181": 1.777, "Al160": 1.777}, "bond_angles_degrees": [109.3, 122.6, 127.5]}, {"atom": "O214", "bonds_angstrom": {"H271": 1.034, "Al177": 1.804, "In28": 2.18}, "bond_angles_degrees": [101.0, 104.7, 125.2]}]}, "near_atoms_in_HSE06_angstrom": {"start": {"H271": [-0.17, -1.07, 1.01], "O214": [1.55, 0.48, 0.26], "O194": [-1.05, -0.08, -0.73], "Al177": [0.62, 0.3, -1.25], "Al181": [-2.16, 1.02, 0.14], "O93": [0.17, -1.76, 1.6], "O222": [1.15, -1.19, -1.92], "In28": [0.7, 1.94, 1.65], "Al160": [-2.11, -1.43, -1.31], "O114": [-1.15, 2.28, 0.83], "O267": [0.33, 1.88, -2.03], "In26": [2.34, -0.98, 1.87], "O89": [-2.05, -2.58, 0.08], "O135": [-3.0, 0.01, 1.27], "O76": [0.93, 0.34, 3.13], "Ga9": [-0.45, -3.53, 0.77], "O197": [3.02, 1.63, -1.74], "O97": [0.56, -3.5, -0.84], "O94": [2.55, 2.75, 0.82], "Zn48": [-0.33, -1.26, 3.69], "Al148": [3.35, 1.23, -0.01], "O244": [-1.54, -2.34, -2.72], "O73": [-3.61, -0.64, -1.4], "O208": [-3.32, 1.99, -0.79], "O80": [3.71, 0.59, 1.73], "O249": [-1.62, 3.94, -1.93], "Al187": [-0.28, 5.18, -1.27], "O67": [-0.85, -0.26, 5.6], "O65": [-2.96, 4.12, 2.96], "In22": [-1.36, 3.75, 4.76], "In21": [-0.08, 1.08, 7.19], "O100": [1.39, 5.31, 5.08], "Al176": [3.4, -2.83, -6.52], "In37": [1.02, 4.41, 7.1], "O72": [1.39, 1.92, 9.28], "O82": [2.98, -2.88, -8.62], "O218": [2.24, 4.95, 10.17], "Al149": [2.27, -3.16, -11.09], "In39": [0.64, 3.77, 10.59], "O117": [1.42, 4.99, -12.18]}, "top, those over 0.1 Å from the start": {"H271": [0.0, 0.0, 0.0], "O214": [1.09, 0.44, 0.28], "Al177": [1.17, 0.56, -1.53], "O93": [0.25, -1.87, 1.68], "O222": [1.25, -1.11, -1.91], "In28": [0.63, 1.95, 1.77], "O114": [-1.18, 2.37, 0.92], "O267": [0.33, 2.02, -2.08], "In26": [2.21, -1.02, 1.73], "Ga9": [-0.45, -3.43, 0.94], "O197": [2.82, 1.53, -1.65], "O97": [0.58, -3.6, -0.89], "Zn48": [-0.28, -1.39, 3.53], "Al148": [3.55, 1.44, 0.02], "O80": [3.64, 0.56, 1.6], "O249": [-1.73, 4.0, -2.05], "Al187": [-0.07, 5.57, -1.17], "O67": [-0.78, -0.18, 5.71], "O65": [-3.23, 4.2, 2.74], "In22": [-1.11, 3.78, 5.06], "In21": [0.04, 1.07, 7.33], "Al176": [3.42, -2.86, -6.36], "In37": [1.22, 4.26, 7.75], "O72": [1.47, 1.76, 9.09], "O82": [2.93, -2.91, -8.97], "O218": [2.15, 4.84, 9.94], "Al149": [2.32, -3.15, -10.92], "In39": [0.61, 4.1, 11.15], "O117": [1.35, 4.88, -12.52]}, "end, those over 0.1 Å from the start": {"H271": [0.6, -0.46, 0.73], "O214": [1.06, 0.39, 0.34], "O194": [-1.23, 0.06, -0.96], "Al177": [0.47, 0.35, -1.36], "O93": [0.37, -1.7, 1.57], "In28": [0.62, 1.96, 1.78], "O267": [0.3, 1.96, -2.07], "In26": [2.45, -1.06, 1.98], "O89": [-2.0, -2.48, 0.09], "Ga9": [-0.39, -3.32, 0.85], "O97": [0.58, -3.6, -0.85], "O94": [2.46, 2.67, 0.8], "Zn48": [-0.26, -1.35, 3.47], "Al148": [3.52, 1.4, -0.04], "O73": [-3.75, -0.73, -1.44], "O80": [3.67, 0.57, 1.6], "O249": [-1.73, 4.0, -2.05], "Al187": [-0.08, 5.55, -1.18], "O67": [-0.76, -0.15, 5.71], "O65": [-3.17, 4.2, 2.73], "In22": [-1.09, 3.79, 5.07], "In21": [0.06, 1.08, 7.33], "O100": [1.4, 5.41, 5.01], "Al176": [3.4, -2.84, -6.37], "In37": [1.25, 4.22, 7.82], "O72": [1.49, 1.77, 9.08], "O82": [2.93, -2.89, -8.99], "O218": [2.17, 4.82, 9.95], "Al149": [2.32, -3.14, -10.92], "In39": [0.62, 4.1, 11.17], "O117": [1.35, 4.88, -12.53]}}, "other_routes_in_r²SCAN": ["Its start relaxed to the end's bonds, or most of the way."], "run_times": ["r²SCAN relaxation in our DFT code (270 atoms): 71 s on 16 vCPUs (AMD EPYC).", "r²SCAN single point with a search for lower states in our DFT code, 4 runs (270 to 271 atoms): 135 to 170 s each on 16 vCPUs (AMD EPYC).", "sketches of the reaction's routes from a model of springs: 3 s on 2 vCPUs (AMD EPYC).", "searches for saddles and their ends with a learned potential, and not DFT (271 atoms): 20 s on one shared H100.", "r²SCAN single point in our DFT code, 3 runs (271 atoms): 32 to 45 s each on 16 vCPUs (AMD EPYC).", "r²SCAN relaxation of a reaction's end in our DFT code, 6 runs (271 atoms): 68 to 155 s each on 16 vCPUs (AMD EPYC).", "search of the reaction's routes with the learned potential PET-MAD (271 atoms): 869 s on 16 vCPUs (Intel Xeon).", "r²SCAN elastic band in our DFT code (271 atoms): 786 s on 16 vCPUs (AMD EPYC).", "HSE06 relaxation in our DFT code (270 atoms): 19 s on one H200.", "HSE06 single point with a search for lower states in our DFT code, 3 runs (270 to 271 atoms): 35 to 36 s each on one H200.", "HSE06 relaxation of a reaction's end in our DFT code (271 atoms): 25 s on one H100.", "HSE06 relaxation of a reaction's end in our DFT code (271 atoms): 18 s on one H200.", "HSE06 elastic band in our DFT code (271 atoms): 83 s on one H200.", "HSE06 single point with a search for lower states in our DFT code (271 atoms): 45 s on one H100.", "HISS single point with a search for lower states in our DFT code, 3 runs (270 to 271 atoms): 58 to 63 s each on one H100.", "HISS single point with a search for lower states in our DFT code (271 atoms): 63 s on one H200.", "r²SCAN displacements of hydrogen in our DFT code, 3 runs (271 atoms): 139 to 191 s each on 16 vCPUs (AMD EPYC)."]}